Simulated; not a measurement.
{"formula": "Ca4Pd2Al3", "space_group": "C2/m", "property": "relaxed structure and formation energy", "method": {"name": "r²SCAN", "program": "dft", "known_error": "On alloys and other crystals with few anions or none in our tests, it missed measured formation enthalpies by 0.05 eV per atom and volumes by 1.5% on average."}, "notes": ["A learned potential took the relaxation's first steps, and DFT finished it. No distortion of lower symmetry was looked for, except any that an order of spins or orbitals brings, so the crystal may be unstable against one.", "The hull is built from a list of measured and predicted phases of these elements, in the same method. Most of those were relaxed by a learned potential and then loosely by DFT, which in a few left the potential's cell as it was.", "In our tests the cohesive energies of 22 transition metals missed by 0.4 eV per atom on average, and a compound carries its elements' errors in proportion.", "The states at the Fermi level are averaged over about 0.1 eV.", "A label such as Ca1 counts that element's sites, in the structure's order.", "The formation energy is relative to fcc Ca, fcc Pd (ferromagnetic in r²SCAN, unlike the real metal; the moments lower it by about 10 meV per atom) and fcc Al.", "Our list of phases has no other structure of this formula, so none was compared."], "structure": {"cell": {"a": 15.77, "b": 4.058, "c": 7.289, "beta": 108.85}, "sites": [["Ca", "4i", 0.2308, 0, 0.1839], ["Ca", "4i", 0.418, 0, 0.6212], ["Pd", "4i", 0.4103, 0, 0.0584], ["Al", "2a", 0, 0, 0], ["Al", "4i", 0.0925, 0, 0.7282]], "relaxed_in": "r²SCAN", "before_relaxation": {"source": "a calculated one from the Alexandria database", "space_group": "C2/m", "cell": {"a": 15.614, "b": 4.132, "c": 7.252, "beta": 108.74}, "sites": [["Ca", "4i", 0.2304, 0, 0.182], ["Ca", "4i", 0.4163, 0, 0.6216], ["Pd", "4i", 0.4108, 0, 0.062], ["Al", "2a", 0, 0, 0], ["Al", "4i", 0.0922, 0, 0.7218]]}}, "values": {"formation_energy_eV_per_atom": -0.527, "energy_above_hull_meV_per_atom": 59, "cohesive_energy_eV_per_atom": 3.56, "band_gap_eV": 0.0, "states_at_fermi_level_per_eV_per_atom": 0.53, "unenhanced_sommerfeld_coefficient_mJ_per_K2_per_mol_of_atoms": 1.25, "density_g_per_cm3": 3.42, "volume_Å3_per_atom": 24.53, "magnetic_order": "none", "dimensions_of_bonding": 3, "is_polar": false, "nearest_neighbours_Å": {"Pd–Al": 2.57, "Ca–Pd": 2.95}, "neighbours": {"Ca1": "3 Pd (2 at 3.11 and 1 at 3.24 Å), 4 Al (1 at 3.33, 2 at 3.34 and 1 at 3.45 Å) and 5 Ca (2 at 3.57, 1 at 3.58 and 2 at 3.71 Å)", "Ca2": "2 Pd at 2.95 and 3.23 Å, 6 Al (2 at 3.22, 2 at 3.30 and 2 at 3.33 Å) and 4 Ca (1 at 3.57, 1 at 3.58 and 2 at 3.71 Å)", "Pd": "4 Al (2 at 2.57 and 2 at 2.59 Å), 5 Ca at 2.95 to 3.24 Å and 1 Pd at 3.21 Å", "Al1": "4 Pd at 2.59 Å, 2 Al at 2.81 Å and 6 Ca (4 at 3.33 and 2 at 3.45 Å) [distorted icosahedron]", "Al2": "2 Pd at 2.57 Å, 1 Al at 2.81 Å and 7 Ca at 3.22 to 3.34 Å"}, "lowest_mixture_of_other_formulas": [{"formula": "Ca2PdAl3", "space_group": "P6_3/mmc", "share_of_atoms": 0.533, "formation_energy_eV_per_atom": -0.598, "structure_is_from": "Alexandria"}, {"formula": "Ca5Pd2", "space_group": "C2/c", "share_of_atoms": 0.233, "formation_energy_eV_per_atom": -0.484, "structure_is_from": "the Materials Project"}, {"formula": "Ca3Pd2Al2", "space_group": "Pbcm", "share_of_atoms": 0.233, "formation_energy_eV_per_atom": -0.658, "structure_is_by_analogy": true}], "energy_above_that_mixture_meV_per_atom": 59}, "notes_on_the_results": {"notes": ["No moments survive from a start with parallel spins."]}, "run_times": {"relaxation_and_ground_state": ["The learned potential PET-MAD, first guess at the structure, which DFT may not use (9 atoms): 10 s on 4 vCPUs (AMD EPYC).", "r²SCAN single point, 2 runs (9 atoms): 13 s (160 k-points, light settings) and 34 s (48 k-points, spin-polarised) on 4 vCPUs (AMD EPYC).", "r²SCAN single point, 2 runs (9 atoms): 12 s (432 k-points) and 17 s (160 k-points, spin-polarised, light settings) on 16 vCPUs (AMD EPYC).", "r²SCAN relaxation, 2 runs (9 atoms): 34 s (200 k-points, 5 steps) and 49 s (432 k-points, 10 steps) on 16 vCPUs (AMD EPYC).", "r²SCAN single point with band energies (9 atoms, 225 k-points, bands at 282 k-points): 22 s on 16 vCPUs (Intel Xeon).", "Together these used 40 vCPU-minutes."]}}